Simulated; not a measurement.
{"material": "amorphous SiO₂/largely crystalline HfO₂ with an oxide layer of 50% Rb and 50% Zr", "family": "dipole layers between amorphous silica and largely crystalline hafnia", "design": {"dopant": "Rb", "codopant": "Zr", "share": 50}, "added_cations_1e14_per_cm2": {"Rb": 3.63, "Zr": 3.63}, "method": "Learned potentials made this structure. NEP89 quenched the two films, and PET-MAD relaxed them, and then, with every mass set to 25 u, melted the middle of the stack at 5000 K, held it at 3200 K for 4.5 ps, cooled it to 1400 K in 9 ps and then to 100 K, and relaxed it. r²SCAN at 500 eV (PAW, Γ point, dipole correction) then relaxed it for up to 12 steps, towards 0.12 eV/Å. Atoms tagged 0 stayed where the potentials put them, and those tagged 2 moved as one body. The undoped stacks' and crystalline oxides' values were calculated beforehand in the DFT code, with the same PAW files. A threshold shift is the vacuum step of a blank, which is the same stack with a layer of HfO₂, less this stack's.", "check_against_measurements": "This method missed its check: for six elements, differences between mean shifts were 0.32 V off, where 0.25 was allowed and predicting no change gives 0.44. That supports a large change's direction, and not its size. The other quantities are unchecked. No measured shift was compared for Rb. No measured shift was compared for Zr.", "limits": "There is no silicon channel, gate metal or fixed charge, and the layer was put at the interface by hand. The potentials have no explicit long-range electrostatics. PET-MAD's energies favour large dipoles more than r²SCAN's do, so it probably exaggerates differences between layers. The slab's free faces can set its gap. The melt's height is fixed by an assumed volume for each oxide, which the added thickness mostly repeats.", "note": "This is one small glass. Its step scatters from glass to glass by 0.6 to 1.2 V, depending on the layer, so only the mean of many is a prediction. A state's shares are as the DFT code divides it among the atoms, and another division would give other shares.", "zero_of_the_shifts": "The blank only adds HfO₂ to HfO₂, which should shift nothing, yet its vacuum step lies 0.26 ± 0.05 V from that of the stack with no layer, for an unknown cause. So the zero of these shifts is unsure by about that much, and those from the blank were mostly more negative than the measured ones.", "threshold_shift_of_all_cells_V": {"mean": -1.13, "standard_error": 0.084, "cells": 127, "mean_from_the_stack_with_no_layer": -0.869}, "r2SCAN": {"vacuum_step_hafnia_less_silica_eV": -0.635, "slab_gap_eV": 4.187, "highest_filled_state_shares": {"O": 0.94, "Si": 0.0, "Hf": 0.05, "Zr": 0.01, "Rb": 0.0}, "lowest_empty_state_shares": {"O": 0.39, "Si": 0.0, "Hf": 0.56, "Zr": 0.06, "Rb": 0.0}, "threshold_shift_V": -1.288, "largest_force_left_eV_per_angstrom": 0.118, "dopants": {"Rb": {"effective_coordination_number": 5.66, "oxygen_bond_angstrom": 2.978, "share_of_its_oxygens_on_Si": 0.5, "share_of_its_oxygens_on_Hf": 0.54}, "Zr": {"effective_coordination_number": 5.63, "oxygen_bond_angstrom": 2.105, "share_of_its_oxygens_on_Si": 0.15, "share_of_its_oxygens_on_Hf": 0.85}}, "Si_O_Si_bridges": 45, "oxygens_on_one_Si": 6, "O_O_bonds": 0}, "structure_from_the_learned_potentials": {"cell_angstrom": [10.5, 10.5, 29.0], "elements": "O O O O O Si O Si O O O O Si O Si O Si O Si O O O O Si O Si Si Si O Si O O O Si O Si Si O Si Si O O Si O O Si O Si O O O O O O O Si Si O O O O Si O O O O O O Si O O Si O O O O Hf O Hf Hf Hf Hf O O O O O O O Hf O O O O O O Hf O Hf Hf O O O O O O Hf O O O O Hf O Hf O O O Hf O Hf O O O O Hf O O O O O Hf Hf Hf O O Hf Hf O O Hf O Hf Hf Hf Zr Rb Rb O O Rb Rb Zr O O Zr O O O O O Zr O", "tags": "111010001010100110011111111010010001111111010010001100111010000001000010112111222221212221211121221211112122112121212222221122122212111112112112111111111111111111", "positions_angstrom": [[3.847, 2.093, 9.848], [2.484, 7.809, 9.788], [5.733, 5.932, 11.216], [7.817, 4.798, 7.825], [0.256, 5.085, 11.79], [1.522, 1.25, 6.074], [5.402, 3.393, 7.568], [4.64, 0.647, 6.205], [7.843, 8.707, 14.504], [2.52, 8.545, 5.254], [4.02, 4.841, 9.559], [1.077, 5.396, 6.555], [4.292, 0.648, 9.231], [9.558, 6.74, 7.786], [8.636, 4.002, 6.669], [9.433, 1.137, 9.14], [2.775, 7.806, 11.396], [3.071, 0.876, 5.96], [10.462, 2.067, 8.428], [3.933, 8.855, 11.863], [1.444, 8.252, 12.177], [7.72, 6.752, 9.719], [3.884, 1.086, 12.228], [9.527, 5.37, 12.87], [9.977, 2.682, 11.604], [0.608, 9.484, 12.884], [4.784, 10.246, 11.892], [1.106, 8.886, 5.972], [8.111, 5.263, 11.994], [4.436, 5.568, 5.573], [0.708, 10.421, 5.511], [0.78, 3.141, 9.468], [4.964, 9.688, 5.572], [10.241, 6.297, 6.367], [1.336, 2.779, 5.469], [8.532, 8.189, 13.19], [4.309, 5.216, 11.099], [5.845, 10.31, 13.053], [3.488, 2.434, 11.429], [0.694, 1.905, 12.414], [3.24, 6.277, 11.713], [9.426, 4.815, 9.717], [2.011, 4.146, 6.101], [0.963, 0.334, 12.038], [1.316, 8.785, 7.598], [4.153, 4.334, 8.053], [1.978, 2.749, 11.837], [5.995, 3.208, 6.044], [0.04, 7.7, 5.589], [4.352, 5.691, 7.194], [9.519, 6.902, 13.402], [0.886, 9.469, 14.469], [7.597, 3.036, 5.938], [9.241, 5.176, 5.7], [2.968, 10.232, 9.129], [10.465, 3.938, 10.623], [7.249, 6.418, 11.264], [9.753, 3.099, 7.41], [7.419, 7.811, 12.048], [5.626, 4.54, 5.179], [3.855, 8.33, 7.493], [4.02, 8.399, 5.863], [4.667, 7.1, 5.127], [5.421, 1.825, 5.44], [1.115, 1.322, 7.619], [5.311, 10.496, 10.341], [2.792, 3.655, 7.454], [5.012, 0.698, 7.79], [2.661, 8.774, 8.515], [3.067, 4.83, 5.059], [4.343, 3.765, 11.836], [8.626, 5.834, 8.755], [7.999, 1.619, 13.503], [5.761, 10.452, 20.244], [2.224, 1.98, 23.94], [3.767, 5.491, 18.196], [2.32, 6.878, 18.591], [4.21, 7.886, 18.843], [7.474, 8.378, 23.513], [2.222, 5.792, 22.417], [0.473, 8.379, 23.515], [0.474, 3.127, 23.515], [7.474, 6.905, 22.125], [9.55, 8.355, 19.721], [0.473, 9.629, 21.93], [9.974, 2.752, 16.747], [0.474, 1.656, 22.125], [5.724, 7.233, 23.939], [0.474, 4.379, 21.932], [5.733, 1.369, 18.621], [9.221, 9.672, 23.886], [7.177, 7.649, 19.214], [2.16, 3.222, 19.38], [7.524, 5.34, 18.129], [9.222, 1.98, 23.938], [1.98, 8.405, 19.847], [3.974, 8.378, 23.516], [7.472, 1.655, 22.124], [3.781, 9.618, 19.772], [5.723, 5.791, 22.417], [0.367, 0.121, 18.012], [7.483, 0.012, 18.234], [5.72, 5.393, 20.093], [9.151, 8.126, 16.955], [2.223, 7.231, 23.941], [2.214, 0.374, 20.346], [5.722, 0.542, 22.414], [9.223, 7.231, 23.94], [6.107, 8.168, 16.896], [5.642, 2.766, 20.122], [3.971, 4.377, 21.934], [0.537, 9.805, 19.86], [7.473, 9.628, 21.929], [0.562, 4.294, 19.804], [3.971, 9.628, 21.932], [4.705, 3.027, 17.817], [2.221, 9.673, 23.889], [2.222, 0.542, 22.415], [0.474, 6.906, 22.126], [9.223, 0.543, 22.414], [5.723, 1.982, 23.939], [5.722, 4.423, 23.891], [7.376, 2.575, 18.221], [7.292, 2.922, 15.547], [7.473, 3.127, 23.515], [3.973, 1.655, 22.126], [9.228, 0.37, 20.253], [3.973, 6.904, 22.129], [7.471, 4.378, 21.932], [2.22, 4.422, 23.892], [7.705, 9.403, 19.899], [9.224, 5.792, 22.416], [5.681, 3.795, 16.234], [6.089, 0.377, 15.915], [4.8, 2.833, 14.768], [6.217, 1.456, 14.305], [3.977, 4.09, 19.674], [9.223, 4.421, 23.888], [2.261, 5.62, 20.329], [7.437, 9.438, 16.3], [5.724, 9.673, 23.888], [9.177, 1.554, 18.035], [5.68, 6.615, 18.08], [3.973, 3.127, 23.516], [9.023, 6.718, 18.575], [3.973, 8.553, 15.218], [9.616, 9.136, 9.642], [4.082, 0.301, 18.248], [9.12, 5.506, 20.292], [7.454, 2.114, 10.656], [2.284, 2.206, 16.555], [9.227, 2.549, 14.856], [0.45, 5.811, 18.393], [9.113, 0.318, 16.147], [7.445, 4.041, 19.736], [1.635, 8.105, 17.082], [9.534, 9.283, 12.523], [9.498, 4.378, 14.097], [9.504, 3.037, 19.515], [0.521, 1.981, 13.991], [0.172, 9.305, 16.394], [5.519, 5.699, 16.257]]}, "structure_after_r2SCAN": {"cell_angstrom": [10.5, 10.5, 29.0], "elements": "O O O O O Si O Si O O O O Si O Si O Si O Si O O O O Si O Si Si Si O Si O O O Si O Si Si O Si Si O O Si O O Si O Si O O O O O O O Si Si O O O O Si O O O O O O Si O O Si O O O O Hf O Hf Hf Hf Hf O O O O O O O Hf O O O O O O Hf O Hf Hf O O O O O O Hf O O O O Hf O Hf O O O Hf O Hf O O O O Hf O O O O O Hf Hf Hf O O Hf Hf O O Hf O Hf Hf Hf Zr Rb Rb O O Rb Rb Zr O O Zr O O O O O Zr O", "tags": "111010001010100110011111111010010001111111010010001100111010000001000010112111222221212221211121221211112122112121212222221122122212111112112112111111111111111111", "positions_angstrom": [[3.876, 2.069, 9.856], [2.486, 7.797, 9.78], [5.754, 5.843, 11.242], [7.817, 4.798, 7.825], [0.255, 4.987, 11.832], [1.522, 1.25, 6.074], [5.402, 3.393, 7.568], [4.64, 0.647, 6.205], [7.865, 8.568, 14.558], [2.52, 8.545, 5.254], [4.044, 4.808, 9.565], [1.077, 5.396, 6.555], [4.3, 0.627, 9.232], [9.558, 6.74, 7.786], [8.636, 4.002, 6.669], [9.422, 1.136, 9.127], [2.795, 7.765, 11.386], [3.071, 0.876, 5.96], [10.462, 2.067, 8.428], [3.976, 8.788, 11.852], [1.474, 8.191, 12.188], [7.716, 6.709, 9.751], [3.881, 1.002, 12.205], [9.526, 5.238, 12.924], [9.982, 2.605, 11.592], [0.63, 9.4, 12.922], [4.811, 10.188, 11.875], [1.106, 8.886, 5.972], [8.128, 5.151, 12.008], [4.436, 5.568, 5.573], [0.708, 10.421, 5.511], [0.773, 3.125, 9.467], [4.964, 9.688, 5.572], [10.241, 6.297, 6.367], [1.336, 2.779, 5.469], [8.562, 8.06, 13.248], [4.319, 5.157, 11.112], [5.925, 10.277, 12.981], [3.496, 2.368, 11.438], [0.696, 1.835, 12.418], [3.25, 6.233, 11.694], [9.463, 4.827, 9.705], [2.011, 4.146, 6.101], [0.932, 0.253, 12.054], [1.316, 8.785, 7.598], [4.153, 4.334, 8.053], [1.976, 2.656, 11.805], [5.995, 3.208, 6.044], [0.04, 7.7, 5.589], [4.352, 5.691, 7.194], [9.53, 6.765, 13.473], [0.933, 9.377, 14.499], [7.597, 3.036, 5.938], [9.241, 5.176, 5.7], [2.961, 10.232, 9.121], [10.441, 3.891, 10.631], [7.272, 6.325, 11.298], [9.753, 3.099, 7.41], [7.443, 7.699, 12.108], [5.626, 4.54, 5.179], [3.855, 8.33, 7.493], [4.02, 8.399, 5.863], [4.667, 7.1, 5.127], [5.421, 1.825, 5.44], [1.115, 1.322, 7.619], [5.317, 10.433, 10.312], [2.792, 3.655, 7.454], [5.012, 0.698, 7.79], [2.661, 8.774, 8.515], [3.067, 4.83, 5.059], [4.321, 3.714, 11.855], [8.626, 5.834, 8.755], [8.149, 1.424, 13.596], [5.835, 10.261, 20.303], [2.293, 1.76, 23.998], [3.834, 5.311, 18.244], [2.378, 6.683, 18.627], [4.264, 7.708, 18.873], [7.542, 8.158, 23.571], [2.291, 5.572, 22.476], [0.542, 8.159, 23.574], [0.542, 2.908, 23.574], [7.542, 6.685, 22.183], [9.61, 8.16, 19.765], [0.541, 9.41, 21.989], [10.105, 2.53, 16.841], [0.543, 1.436, 22.184], [5.793, 7.013, 23.998], [0.543, 4.159, 21.991], [5.81, 1.188, 18.7], [9.29, 9.452, 23.945], [7.242, 7.449, 19.288], [2.226, 3.036, 19.423], [7.592, 5.148, 18.179], [9.291, 1.76, 23.997], [2.042, 8.206, 19.874], [4.043, 8.158, 23.575], [7.541, 1.435, 22.183], [3.852, 9.427, 19.826], [5.791, 5.571, 22.476], [0.437, -0.098, 18.073], [7.559, -0.182, 18.302], [5.784, 5.202, 20.137], [9.218, 7.963, 17.017], [2.292, 7.011, 24.0], [2.28, 0.164, 20.398], [5.791, 0.322, 22.473], [9.292, 7.011, 23.999], [6.188, 7.984, 16.965], [5.699, 2.579, 20.186], [4.04, 4.158, 21.992], [0.608, 9.597, 19.925], [7.541, 9.409, 21.988], [0.635, 4.109, 19.866], [4.04, 9.408, 21.99], [4.789, 2.853, 17.868], [2.289, 9.453, 23.948], [2.291, 0.323, 22.474], [0.542, 6.686, 22.184], [9.292, 0.323, 22.472], [5.792, 1.762, 23.998], [5.791, 4.203, 23.95], [7.461, 2.384, 18.299], [7.391, 2.751, 15.632], [7.542, 2.907, 23.574], [4.042, 1.436, 22.185], [9.298, 0.17, 20.304], [4.042, 6.684, 22.187], [7.54, 4.158, 21.99], [2.289, 4.202, 23.951], [7.774, 9.203, 19.963], [9.292, 5.572, 22.475], [5.758, 3.628, 16.29], [6.152, 0.187, 15.951], [4.918, 2.678, 14.784], [6.345, 1.294, 14.377], [4.031, 3.907, 19.73], [9.291, 4.201, 23.947], [2.336, 5.424, 20.376], [7.501, 9.27, 16.386], [5.792, 9.453, 23.947], [9.261, 1.355, 18.134], [5.743, 6.435, 18.14], [4.042, 2.907, 23.575], [9.091, 6.535, 18.622], [4.107, 8.003, 15.143], [9.64, 9.133, 9.691], [4.164, 0.119, 18.314], [9.185, 5.31, 20.341], [7.486, 1.897, 10.85], [2.414, 1.875, 16.653], [9.326, 2.383, 14.959], [0.512, 5.626, 18.457], [9.175, 0.15, 16.2], [7.512, 3.862, 19.798], [1.696, 7.888, 17.086], [9.558, 9.15, 12.567], [9.486, 4.228, 14.132], [9.59, 2.84, 19.581], [0.599, 1.929, 13.998], [0.245, 9.121, 16.44], [5.572, 5.528, 16.293]]}, "run_times": ["melt and quench of 2 cells with the learned potential PET-MAD, 64 runs (162 atoms): 2,123 to 4,220 s each on 4 vCPUs (AMD EPYC, Intel Xeon).", "r²SCAN relaxation, 127 runs (162 atoms): 100 to 1,238 s each on 16 vCPUs (AMD EPYC, Intel Xeon).", "HSE06 single point, 4 runs (162 atoms): 411 to 592 s each on 16 vCPUs (AMD EPYC)."]}